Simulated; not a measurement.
{"formula": "(C3H6O)(Br2)", "space_group": "C2/c", "property": "spin–orbit splittings at the band edges", "method": {"name": "r²SCAN with spin–orbit coupling", "program": "dft", "known_error": "In our tests on 11 semiconductors with no atom heavier than tellurium, r²SCAN's split-off energies were typically 5% under the measured ones (in Carrier and Wei, arXiv:cond-mat/0403409), while its gaps are usually too narrow, and its spin splittings have had only one test against measurement (Sakano et al., arXiv:1205.3005)."}, "notes": ["The bands, and so the gap, were made self-consistent with spin–orbit coupling, with no atom moved.", "The crystal has an inversion, which with time reversal keeps every level twofold, so no band's spins are split.", "Coordinates of k are in the reciprocal axes of the conventional cell.", "The remaining notes are on the crystal's structure and ground state.", "In a crystal of molecules, the gap in r²SCAN+rVV10 was typically 35 to 45% narrower than by G₀W₀ in our tests."], "structure": {"cell": {"a": 7.605, "b": 7.216, "c": 11.429, "beta": 101.01}, "sites": [["C", "4e", 0, 0.2234, 0.25], ["C", "8f", 0.1292, 0.33, 0.3398], ["H", "8f", 0.0603, 0.3671, 0.4124], ["H", "8f", 0.1676, 0.4592, 0.3021], ["H", "8f", 0.2467, 0.2474, 0.3762], ["O", "4e", 0, 0.0529, 0.25], ["Br", "8f", 0.1718, 0.1538, 0.9239]], "relaxed_in": "r²SCAN+rVV10", "starting_structure": "a measured one, of the deuterated compound, from the Crystallography Open Database"}, "values": {"r²SCAN_gap_without_the_coupling_eV": 2.62, "r²SCAN_gap_with_the_coupling_eV": 2.55, "valence_top_at": "zone-boundary point k = (1, 0, 0)", "conduction_bottom_at": "near k = (0.26, 0.01, −0.31)", "valence_split_off_energy_eV": 0.18, "valence_spin_splitting_meV": 0, "valence_spin_splitting_coefficient_α_eV_Å": 0, "conduction_spin_splitting_meV": 0, "conduction_spin_splitting_coefficient_α_eV_Å": 0}, "ground_state": {"method": "r²SCAN+rVV10", "program": "dft", "energy_above_hull_meV_per_atom": 156, "magnetic_order": "none"}, "notes_on_the_results": {"notes": ["Without the coupling, the valence edge at the zone-boundary point k = (1, 0, 0) has three levels within 187 meV. With it, the second pair of levels there lies 110 meV lower than the first, and the third 276 meV lower. That fits one threefold level which the crystal field has split, with a split-off energy of 175 meV, though the levels' orbitals weren't examined.", "Without the coupling, the conduction edge isn't a threefold level that lies clear of the other bands, so it gets no split-off energy.", "The remaining notes are on the crystal's structure and ground state.", "Its volume ends 6% smaller than in the measured structure from which it began. The calculation leaves out thermal and zero-point expansion."]}, "run_times": {"this_property": ["r²SCAN single point (24 atoms, 30 k-points): 7 s on 4 vCPUs (Intel Xeon).", "r²SCAN single point (24 atoms, 120 k-points): 7 s on 16 vCPUs (AMD EPYC).", "r²SCAN single point with band energies, 2 runs (24 atoms, 30 k-points): 6 s (bands at 75 k-points) and 6 s (bands at 35 k-points) on 16 vCPUs (AMD EPYC).", "r²SCAN+SOC single point with band energies (24 atoms, 30 k-points, with a search for the band edges over many further k-points): 14 s on 16 vCPUs (AMD EPYC).", "Together these used 9.3 vCPU-minutes."]}}